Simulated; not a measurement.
{"formula": "Y2Ga2Ge", "space_group": "C2/m", "property": "plasma frequency and Fermi velocity", "method": {"name": "r²SCAN", "program": "The DFT code and BoltzTraP2 26.3.1", "known_error": "In our tests on 28 metals, its plasma frequencies missed the measured ones by 13% in the median and were mostly too high, most of all in the magnets Fe and FeSn, at 1.7 and 2.6 times the measured."}, "notes": ["BoltzTraP2 interpolated the bands from 1990 irreducible k-points. The sums over the Fermi surface are at 300 K, without spin–orbit coupling. The plasma frequency is Drude's, unscreened. All electrons are taken to have one mean free path λ, which isn't calculated. Correlations that make electrons heavier are left out."], "values": {"plasma_frequency_eV": 2.96, "rms_fermi_velocity_1e5_m_per_s": 4.1, "resistivity_times_mean_free_path_1e-16_ohm_m2": 24.8, "lowest_plasma_frequency_eV": 2.65, "highest_plasma_frequency_eV": 3.31, "resistivity_times_mean_free_path_along_best_axis_1e-16_ohm_m2": 20.1, "resistivity_times_mean_free_path_along_worst_axis_1e-16_ohm_m2": 28.5}, "structure": {"cell": {"a": 10.944, "b": 4.125, "c": 10.837, "beta": 116.44}, "sites": [["Y", "4i", 0.0987, 0, 0.4015], ["Y", "4i", 0.293, 0, 0.8534], ["Ga", "4i", 0.0144, 0, 0.8984], ["Ga", "4i", 0.369, 0, 0.3908], ["Ge", "4i", 0.4233, 0, 0.1856]], "relaxed_in": "r²SCAN", "starting_structure": "a calculated one from the Alexandria database"}, "ground_state": {"method": "r²SCAN", "program": "dft", "energy_above_hull_meV_per_atom": 100, "magnetic_order": "none"}, "notes_on_the_results": {"notes": ["The plasma frequency is 3.31 eV at 7° from a, 2.88 along b and 2.65 at 7° from the normal to the ab plane, with a root mean square of 2.96. On their own k-mesh, these sums have 0.44 states per eV and atom at the Fermi level.", "The resistivity times λ is 20.1 × 10⁻¹⁶ Ω m² at 6° from a, 27.8 along b and 28.5 at 6° from the normal to the ab plane, with a harmonic mean of 24.8."]}, "run_times": {"this_property": ["r²SCAN single point with band energies, 7 runs (10 atoms, 240 k-points): from 10 s (bands at 111 k-points) to 72 s (bands at 1,990 k-points) on 16 vCPUs, summing to 2.9 min.", "BoltzTraP2, band interpolation and Boltzmann transport, 4 runs (10 atoms, 5 bands): from 2 s (111 irreducible k-points) to 16 s (1,990 irreducible k-points) on 4 vCPUs (AMD EPYC), summing to 24 s.", "Together these used 48 vCPU-minutes."]}}